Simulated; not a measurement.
{"formula": "La7Zn", "space_group": "Fm-3m", "property": "orbital make-up of the electronic states", "method": {"name": "r²SCAN, with Löwdin's projections of the states", "program": "our DFT code", "known_error": "In our tests on 61 crystals, our DFT code and VASP agreed within 0.05 eV on a centre and 1 point on a share nine times in ten, but another choice of orbitals often changes a share by 10 to 60% of itself, and typically moves a centre by 0.1 eV, or by 0.3 for an early metal's d and 0.7 for a metal's p."}, "notes": ["Our DFT code projects the states on free atoms' orbitals, made orthogonal by Löwdin's method, and our own script averages over energy, so counts and shares are approximate.", "A shell's centre is the mean energy of the middle 80% of its filled states, over all its element's atoms, and its marks are the means around their 10% and 90% points. Its count includes its share of the bonds, so a formally empty shell has one too.", "In our tests against measurement (in arXiv:1505.05245 and arXiv:2007.11150), r²SCAN put the d states of Zn and Cd 1.6 to 3.2 eV too high.", "Energies are from the Fermi level, and states are counted down to −12 eV, or −17 for La 5d and Zn 3d. A shell may have gaps between its marks, so its centre is a mean and needn't be a level. Weight in a distant band can pull a mark far out, and the centre too.", "Densities of states are of both spins, and are converged to about 5%, except beside narrow peaks and in dips. Those at the Fermi level are averaged over about 0.1 eV, so beside a steep edge they take in its tail.", "The rest of the states lies in shells that aren't named, such as most elements' outer s, or in no orbital, as between the atoms. Most metals' empty p shells aren't projected on, so their neighbours' counts and shares take in part of that weight.", "The d shell of La is wide enough to take in part of the neighbours' states, so its weight in the filled states and at the Fermi level can be too high.", "The f shell of La is empty in the free atom, so its count is mixed in from other states, and its weight in the filled states and at the Fermi level depends much on the projection."], "values": {"filled_shells": {"La 5d": {"electrons_per_atom": 2.4, "centre_eV": -0.94, "lower_mark_eV": -2.1, "upper_mark_eV": -0.2}, "La 4f": {"electrons_per_atom": 0.1, "centre_eV": -0.61, "lower_mark_eV": -1.4, "upper_mark_eV": -0.1}, "Zn 3d": {"electrons_per_atom": 10.0, "centre_eV": -6.82, "lower_mark_eV": -6.9, "upper_mark_eV": -6.8}}, "states_at_the_fermi_level_per_eV_per_atom": 1.05, "mean_states_per_eV_per_atom_in_ranges_from_the_fermi_level": {"−1.5 to 0 eV": 1.42, "−0.3 to 0 eV": 1.37, "0 to 0.3 eV": 0.98, "0 to 1.5 eV": 1.52}, "shares_at_the_fermi_level_percent": {"La 5d": 80, "La 4f": 10, "the rest": 10}, "states_at_the_fermi_level_per_eV_per_atom_of_its_element": {"La 5d": 0.96, "La 4f": 0.12, "Zn 3d": 0.01}}, "structure": {"cell": {"a": 10.183}, "sites": [["La", "4a", 0, 0, 0], ["La", "24d", 0, 0.25, 0.25], ["Zn", "4b", 0.5, 0.5, 0.5]], "relaxed_in": "r²SCAN", "starting_structure": "a calculated one from the Alexandria database"}, "ground_state": {"method": "r²SCAN", "program": "our DFT code", "energy_above_hull_meV_per_atom": 75, "magnetic_order": "none"}, "notes_on_the_results": {"notes": ["Within 1.5 eV of the Fermi level the density of states, per eV and atom and averaged over about 0.1 eV, is highest (1.86) at +0.85 eV. Within 1.5 eV of the Fermi level it is lowest (0.89) at +0.15 eV."]}, "run_times": {"this_property": ["Our DFT code, r²SCAN single point with density of states (8 atoms, 6×6×6 k-mesh, 11×11×11 k-mesh for the density of states): 34 s on 4 vCPUs (AMD EPYC)."]}}